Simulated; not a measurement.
{"formula": "ZrSi", "space_group": "Pnma", "property": "electric field gradients and quadrupole couplings", "method": {"name": "r²SCAN", "program": "dft", "known_error": "In our tests on 74 crystals, 83 quadrupole couplings of various elements lay typically 10% from the measured ones, and within 25% four times in five, though small ones can be far off."}, "notes": ["The gradients are for atoms at rest. Vzz is the tensor's principal value of largest size. A coupling is the size of eQVzz/h, for the isotope's tabulated quadrupole moment Q (Stone, IAEA, INDC(NDS)-0833, 2021). A site's number counts its element's sites in the structure's order.", "The remaining notes are on the crystal's structure and ground state.", "A crystal with this formula and space group has been made, but this one began from another, predicted structure, and needn't have the same arrangement of atoms."], "caution": "Some of these results are doubtful; see the notes after them.", "values": {"sites": {"Zr1": {"Vzz_1e21_V_per_m2": -1.52, "asymmetry": 0.18, "Vzz_axis": "towards a neighbouring Si", "isotope": "91Zr", "quadrupole_coupling_size_MHz": 6.48, "highest_NQR_line_MHz": 1.93}, "Zr2": {"Vzz_1e21_V_per_m2": -1.77, "asymmetry": 0.11, "Vzz_axis": "towards a neighbouring Si", "isotope": "91Zr", "quadrupole_coupling_size_MHz": 7.52, "highest_NQR_line_MHz": 2.25}, "Si1": {"Vzz_1e21_V_per_m2": -1.76, "asymmetry": 0.4}, "Si2": {"Vzz_1e21_V_per_m2": -1.95, "asymmetry": 0.24}}}, "structure": {"cell": {"a": 14.063, "b": 3.773, "c": 5.32}, "sites": [["Zr", "4c", 0.0373, 0.25, 0.2471], ["Zr", "4c", 0.2868, 0.25, 0.5024], ["Si", "4c", 0.1041, 0.25, 0.7615], ["Si", "4c", 0.3548, 0.25, 0.9894]], "relaxed_in": "r²SCAN", "starting_structure": "a calculated one from the Open Quantum Materials Database"}, "ground_state": {"method": "r²SCAN", "program": "dft", "energy_above_hull_meV_per_atom": 0, "magnetic_order": "none"}, "notes_on_the_results": {"notes": ["At Si1 and Si2, a coarser mesh of k-points may change the gradient by up to a quarter, or by 0.04 × 10²¹ V/m² where it is small."]}, "run_times": {"this_property": ["r²SCAN single point with electric field gradients, 2 runs (16 atoms): 11 s (330 k-points) and 13 s (648 k-points) on 16 vCPUs (AMD EPYC)."]}}